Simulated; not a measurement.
{"material": "ZrGa₂ on SiGe(001)", "family": "metallic compounds on silicon and germanium", "design": {"semiconductor": "SiGe", "face": "(001)", "contact": "ZrGa2"}, "name": "ZrGa₂ on SiGe(001)", "semiconductor": "SiGe", "semiconductor_face": "(001)", "contact": "ZrGa2", "contact_structure": "relaxed from COD 1522709", "contact_space_group": "Cmmm", "spin": "none, so any magnetic order is left out", "terminating_element": null, "segregated_element": null, "method": "Periodic cells of alternating semiconductor and contact, each with two interfaces and its own orientation of the contact, which takes the strain. The learned potential PET-MAD chose each cell's endings and arrangement. Our DFT code then relaxed all but the semiconductor's middle in r²SCAN (PAW, 480 eV). A barrier joins r²SCAN's Fermi level to the bulk's HSE06 band edges through the electrostatic potential in that middle, with spin–orbit coupling in the valence edge. It and the interface energy are means of the cell's two interfaces. The interface energy is against the bulk semiconductor and the strained contact, whose strain energy is the learned potential's, at the chemical potentials given, which are in the middle of any range that is left free, and against the pure element for any added atoms. That with no reservoir has each cell at the potentials that favour it least, of those that the two crystals allow. A relaxation has settled once its forces are under 0.12 eV/Å and the next step promises under 0.03 eV, or once they are under 0.35 eV/Å and two steps have gained under 0.03 eV.", "check_against_measurements": {"summary": "This method failed its comparison with measurements on such contacts. Against published barriers of 12 compound contacts on Si and Ge, half of them sputtered nitrides and most with one reading, it was 0.30 eV off (root mean square). The difference between two contacts was 0.36 eV off, which is worse than the 0.26 eV of predicting none, and had the right sign in only 7 of 18 pairs that differ by 0.2 eV or more. Three of the nitrides, including the worst miss, had an amorphous layer at the interface, which the calculation lacks, but it fails without them too. SiGe and interface energies are unchecked. So these values are this method's, and aren't known to be a real contact's.", "properties": {}}, "notes": ["every interface is clean and at 0 K; the search lets the outer 3 to 4 Å of each crystal mix, which for a reactive metal can take up most or all of the contact, as that may be only 11 Å thick", "the search is short and can miss the lowest arrangement, and the barriers have no image lowering or band bending", "the k-mesh is shifted to leave out the zone's centre, so states at a band's very edge aren't sampled; a negative barrier means that the Fermi level lies in the band, and its size is rough", "VASP supplied the band edges' small steps from the k-mesh to the true extrema, and the spin–orbit shift", "SiGe is an ordered crystal, which stands for the alloy with equal parts"], "caution": "Some of these results are doubtful; see the notes after them.", "electron_barrier_eV": 0.32, "hole_barrier_eV": 0.71, "hse06_band_gap_eV": 1.03, "interface_energy_J_per_m2": 0.54, "interface_energy_with_no_reservoir_J_per_m2": 1.16, "values_are": "means over the cells", "cells_without_a_result": 0, "barrier_standard_error_eV": 0.2, "barrier_standard_error_is": "from the difference between a cell's two interfaces", "chemical_potentials_against_the_elements_eV": {"Si": 0.01, "Ge": 0.01, "Zr": -0.94, "Ga": -0.46}, "cells": [{"contact_face": "(010)", "contact_strains_percent": [-1.6, -5.0], "area_angstrom2": 61.5, "formula": "Ga40Ge36Si33Zr25", "electron_barrier_eV": 0.32, "hole_barrier_eV": 0.71, "interface_energy_J_per_m2": 0.54, "rough_electron_barriers_at_the_semiconductors_upper_and_lower_faces_from_the_field_in_its_middle_eV": [0.13, 0.52], "depth_of_the_deepest_atom_whose_bonding_differs_from_the_bulks_angstrom": 4.1, "k_mesh": [4, 4, 1], "largest_force_eV_per_angstrom": 0.093, "relaxation_settled": true, "thickest_mixed_layer_angstrom": 2.6, "contact_atoms": 65, "contact_atoms_over_3.6_angstrom_from_the_semiconductors": 40, "structure_from_the_learned_potential": {"lattice_angstrom": [[7.841, 0.0, 0.0], [0.0, 7.841, 0.0], [-0.004, 1.964, 42.197]], "species": ["Ga", "Ga", "Ga", "Ga", "Ga", "Ga", "Ga", "Ga", "Ge", "Zr", "Zr", "Zr", "Zr", "Ge", "Ge", "Ge", "Ge", "Zr", "Si", "Si", "Si", "Si", "Ge", "Ge", "Ge", "Ge", "Si", "Si", "Si", "Si", "Ge", "Ge", "Ge", "Ge", "Si", "Si", "Si", "Si", "Ge", "Ge", "Ge", "Ge", "Si", "Si", "Si", "Si", "Ge", "Ge", "Ge", "Ge", "Si", "Si", "Si", "Si", "Ge", "Ge", "Ge", "Ge", "Si", "Si", "Si", "Si", "Ge", "Ge", "Ge", "Ge", "Si", "Si", "Si", "Si", "Ge", "Ge", "Ge", "Ge", "Si", "Si", "Si", "Si", "Ge", "Ge", "Zr", "Zr", "Zr", "Zr", "Si", "Ge", "Ga", "Ga", "Ga", "Ga", "Ga", "Ga", "Ga", "Ga", "Zr", "Zr", "Zr", "Zr", "Ga", "Ga", "Ga", "Ga", "Ga", "Ga", "Ga", "Ga", "Zr", "Zr", "Zr", "Zr", "Ga", "Ga", "Ga", "Ga", "Ga", "Ga", "Ga", "Ga", "Zr", "Zr", "Zr", "Zr", "Ga", "Ga", "Ga", "Ga", "Ga", "Ga", "Ga", "Ga", "Zr", "Zr", "Zr", "Zr"], "cartesian_positions_angstrom": [[5.921, 3.918, -14.124], [1.928, 3.918, -14.122], [3.922, 5.967, -14.071], [3.923, 1.875, -14.069], [7.844, 1.905, -14.002], [7.843, 5.937, -14.003], [1.878, -0.002, -13.961], [5.971, -0.001, -13.96], [3.922, 3.922, -12.245], [1.982, 5.832, -11.946], [5.864, 2.007, -11.947], [5.865, 5.832, -11.949], [1.983, 2.006, -11.944], [7.844, 3.921, -11.95], [3.924, -0.001, -11.776], [7.841, 1.244, -10.097], [7.843, 6.636, -10.121], [3.922, 3.925, -9.609], [5.717, 1.899, -9.087], [2.121, 1.901, -9.085], [2.109, 5.945, -9.09], [5.734, 5.944, -9.091], [5.953, 3.923, -7.657], [1.891, 3.925, -7.655], [5.794, 7.84, -7.614], [2.051, 7.842, -7.614], [3.921, 3.922, -6.272], [3.921, 0.0, -6.181], [0.0, 3.922, -6.228], [0.002, 0.001, -6.299], [3.921, 5.881, -4.852], [3.921, 1.96, -4.852], [0.0, 5.881, -4.852], [0.0, 1.96, -4.852], [5.881, 1.96, -3.465], [5.881, 5.881, -3.465], [1.96, 1.96, -3.465], [1.96, 5.881, -3.465], [5.881, 3.921, -2.079], [5.881, 0.0, -2.079], [1.96, 3.921, -2.079], [1.96, 0.0, -2.079], [0.0, 0.0, -0.693], [0.0, 3.921, -0.693], [3.921, 0.0, -0.693], [3.921, 3.921, -0.693], [0.0, 1.96, 0.693], [0.0, 5.881, 0.693], [3.921, 1.96, 0.693], [3.921, 5.881, 0.693], [1.96, 5.881, 2.079], [1.96, 1.96, 2.079], [5.881, 5.881, 2.079], [5.881, 1.96, 2.079], [1.96, 0.0, 3.465], [1.96, 3.921, 3.465], [5.881, 0.0, 3.465], [5.881, 3.921, 3.465], [3.921, 3.921, 4.852], [3.921, 0.0, 4.852], [7.841, 3.921, 4.852], [7.841, 0.0, 4.852], [3.922, 5.88, 6.285], [3.919, 1.959, 6.204], [7.842, 5.88, 6.284], [7.84, 1.959, 6.203], [5.88, 1.953, 7.57], [1.957, 1.953, 7.571], [5.882, 5.877, 7.708], [1.961, 5.877, 7.708], [5.884, 3.875, 9.017], [1.954, 3.876, 9.018], [1.954, 0.033, 9.024], [5.884, 0.032, 9.024], [3.918, 0.767, 10.226], [3.918, 3.157, 10.228], [7.838, 0.776, 10.248], [7.839, 3.15, 10.248], [7.833, 5.881, 12.234], [3.913, 5.882, 12.274], [1.924, 7.853, 12.263], [5.896, 7.853, 12.264], [1.925, 3.908, 12.266], [5.894, 3.909, 12.267], [7.831, 1.959, 12.453], [3.911, 1.959, 12.494], [7.832, 3.945, 14.44], [7.832, 7.821, 14.441], [1.946, 5.88, 14.431], [5.877, 5.88, 14.431], [3.911, 7.796, 14.451], [3.911, 3.971, 14.451], [1.922, 1.959, 14.498], [5.9, 1.958, 14.498], [5.872, 3.933, 16.474], [5.871, 7.826, 16.475], [1.951, 3.933, 16.474], [1.951, 7.827, 16.475], [3.912, 1.96, 17.093], [3.912, 5.88, 17.101], [7.833, 1.96, 17.1], [7.833, 5.88, 17.097], [5.873, 1.96, 18.849], [5.874, 5.88, 18.844], [1.954, 1.96, 18.849], [1.953, 5.88, 18.844], [3.914, 3.915, 19.356], [3.914, 7.846, 19.355], [7.834, 3.916, 19.356], [7.834, 7.844, 19.355], [1.955, 3.928, 21.334], [1.956, 0.006, 21.334], [5.875, 3.928, 21.334], [5.875, 0.006, 21.334], [3.917, 1.962, 21.347], [3.918, 5.883, 21.329], [7.838, 1.962, 21.343], [7.838, 5.883, 21.331], [3.915, 3.94, 23.316], [3.915, 7.824, 23.316], [7.836, 3.936, 23.314], [7.836, 7.828, 23.313], [1.954, 1.962, 23.789], [1.954, 5.883, 23.855], [5.876, 1.962, 23.789], [5.876, 5.883, 23.855], [3.916, 1.961, 25.561], [3.917, 5.882, 25.643], [7.837, 1.961, 25.574], [7.837, 5.882, 25.628], [1.955, 3.887, 26.15], [1.954, 7.876, 26.15], [5.878, 3.887, 26.15], [5.878, 7.876, 26.15]]}, "structure_relaxed_in_r2scan": {"lattice_angstrom": [[7.841, 0.0, 0.0], [0.0, 7.841, 0.0], [-0.009, 1.957, 41.936]], "species": ["Ga", "Ga", "Ga", "Ga", "Ga", "Ga", "Ga", "Ga", "Ge", "Zr", "Zr", "Zr", "Zr", "Ge", "Ge", "Ge", "Ge", "Zr", "Si", "Si", "Si", "Si", "Ge", "Ge", "Ge", "Ge", "Si", "Si", "Si", "Si", "Ge", "Ge", "Ge", "Ge", "Si", "Si", "Si", "Si", "Ge", "Ge", "Ge", "Ge", "Si", "Si", "Si", "Si", "Ge", "Ge", "Ge", "Ge", "Si", "Si", "Si", "Si", "Ge", "Ge", "Ge", "Ge", "Si", "Si", "Si", "Si", "Ge", "Ge", "Ge", "Ge", "Si", "Si", "Si", "Si", "Ge", "Ge", "Ge", "Ge", "Si", "Si", "Si", "Si", "Ge", "Ge", "Zr", "Zr", "Zr", "Zr", "Si", "Ge", "Ga", "Ga", "Ga", "Ga", "Ga", "Ga", "Ga", "Ga", "Zr", "Zr", "Zr", "Zr", "Ga", "Ga", "Ga", "Ga", "Ga", "Ga", "Ga", "Ga", "Zr", "Zr", "Zr", "Zr", "Ga", "Ga", "Ga", "Ga", "Ga", "Ga", "Ga", "Ga", "Zr", "Zr", "Zr", "Zr", "Ga", "Ga", "Ga", "Ga", "Ga", "Ga", "Ga", "Ga", "Zr", "Zr", "Zr", "Zr"], "cartesian_positions_angstrom": [[5.907, 3.923, -14.104], [1.938, 3.923, -14.104], [3.923, 5.984, -14.089], [3.923, 1.862, -14.09], [7.843, 1.946, -13.998], [7.843, 5.9, -13.999], [1.871, 0.003, -13.944], [5.975, 0.003, -13.943], [3.923, 3.922, -12.205], [1.999, 5.835, -11.976], [5.847, 2.011, -11.976], [5.846, 5.835, -11.976], [1.999, 2.011, -11.976], [7.843, 3.924, -11.839], [3.923, 0.004, -11.738], [7.843, 1.244, -10.145], [7.843, 6.624, -10.158], [3.922, 3.929, -9.594], [5.746, 1.91, -9.103], [2.099, 1.91, -9.102], [2.093, 5.941, -9.106], [5.751, 5.941, -9.107], [5.958, 3.926, -7.651], [1.885, 3.926, -7.651], [5.811, 7.844, -7.627], [2.032, 7.844, -7.627], [3.921, 3.922, -6.27], [3.922, 0.0, -6.193], [0.001, 3.921, -6.218], [0.001, 0.0, -6.29], [3.921, 5.881, -4.852], [3.921, 1.96, -4.852], [0.0, 5.881, -4.852], [0.0, 1.96, -4.852], [5.881, 1.96, -3.465], [5.881, 5.881, -3.465], [1.96, 1.96, -3.465], [1.96, 5.881, -3.465], [5.881, 3.921, -2.079], [5.881, 0.0, -2.079], [1.96, 3.921, -2.079], [1.96, 0.0, -2.079], [0.0, 0.0, -0.693], [0.0, 3.921, -0.693], [3.921, 0.0, -0.693], [3.921, 3.921, -0.693], [0.0, 1.96, 0.693], [0.0, 5.881, 0.693], [3.921, 1.96, 0.693], [3.921, 5.881, 0.693], [1.96, 5.881, 2.079], [1.96, 1.96, 2.079], [5.881, 5.881, 2.079], [5.881, 1.96, 2.079], [1.96, 0.0, 3.465], [1.96, 3.921, 3.465], [5.881, 0.0, 3.465], [5.881, 3.921, 3.465], [3.921, 3.921, 4.852], [3.921, 0.0, 4.852], [7.841, 3.921, 4.852], [7.841, 0.0, 4.852], [3.919, 5.881, 6.285], [3.919, 1.96, 6.24], [7.84, 5.881, 6.28], [7.84, 1.96, 6.23], [5.886, 1.96, 7.613], [1.952, 1.96, 7.614], [5.884, 5.88, 7.703], [1.954, 5.88, 7.703], [5.886, 3.895, 9.07], [1.949, 3.895, 9.07], [1.949, 0.024, 9.07], [5.886, 0.025, 9.07], [3.917, 0.768, 10.265], [3.917, 3.152, 10.265], [7.838, 0.78, 10.308], [7.837, 3.139, 10.308], [7.835, 5.88, 12.174], [3.915, 5.88, 12.21], [1.92, 7.843, 12.348], [5.909, 7.844, 12.347], [1.919, 3.916, 12.347], [5.909, 3.915, 12.348], [7.835, 1.959, 12.506], [3.914, 1.959, 12.522], [7.835, 3.951, 14.485], [7.834, 7.809, 14.485], [1.935, 5.88, 14.448], [5.892, 5.88, 14.448], [3.914, 7.77, 14.495], [3.914, 3.99, 14.494], [1.93, 1.959, 14.546], [5.898, 1.959, 14.546], [5.872, 3.936, 16.459], [5.872, 7.825, 16.46], [1.956, 3.936, 16.46], [1.955, 7.825, 16.46], [3.914, 1.96, 17.065], [3.914, 5.88, 17.083], [7.834, 1.96, 17.054], [7.834, 5.88, 17.06], [5.873, 1.96, 18.827], [5.876, 5.88, 18.829], [1.954, 1.96, 18.827], [1.951, 5.88, 18.829], [3.913, 3.918, 19.297], [3.914, 7.843, 19.297], [7.834, 3.917, 19.281], [7.834, 7.844, 19.281], [1.957, 3.915, 21.256], [1.957, 0.006, 21.256], [5.87, 3.915, 21.256], [5.87, 0.006, 21.256], [3.913, 1.96, 21.284], [3.914, 5.881, 21.276], [7.834, 1.96, 21.258], [7.835, 5.881, 21.251], [3.914, 3.937, 23.255], [3.914, 7.824, 23.255], [7.834, 3.932, 23.216], [7.834, 7.829, 23.215], [1.95, 1.96, 23.581], [1.948, 5.881, 23.632], [5.878, 1.96, 23.581], [5.879, 5.881, 23.632], [3.913, 1.96, 25.463], [3.914, 5.88, 25.545], [7.834, 1.96, 25.434], [7.834, 5.881, 25.472], [1.938, 3.897, 25.914], [1.938, 7.863, 25.914], [5.89, 3.897, 25.914], [5.889, 7.864, 25.914]]}}], "notes_on_the_results": {"notes": ["at electron barriers under 0.13 eV the Fermi level is inside r²SCAN's own conduction band, whose electrons may hold the barrier up", "in its cell the two crystals have mixed, so the interface isn't abrupt: the barrier there is that of the mixed layer found, and not of the contact's own crystal and face, and the interface energy includes the heat of that reaction, as far as this thin cell and short search let it go", "the search could add or remove atoms at the chemical potentials given, as if from a reservoir, and the interface energy includes what that gained; had the two crystals been their only source, with pure elements left over, the same cells would give 1.16 J/m², or less if those elements reacted in turn"]}, "run_times": ["structure search with the learned potential PET-MAD, 3 runs (134 to 166 atoms): 861 to 1,009 s each on 16 vCPUs (AMD EPYC).", "r²SCAN relaxation in our DFT code (134 atoms): 178 s on 16 vCPUs (AMD EPYC).", "r²SCAN single point in our DFT code (134 atoms): 697 s on 16 vCPUs (AMD EPYC)."]}